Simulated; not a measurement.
{"formula": "AgGaSn", "space_group": "P4/nmm", "property": "electric field gradients and quadrupole couplings", "method": {"name": "r²SCAN", "program": "dft", "known_error": "In our tests on 74 crystals, 83 quadrupole couplings of various elements lay typically 10% from the measured ones, and within 25% four times in five, though small ones can be far off."}, "notes": ["The gradients are for atoms at rest. Vzz is the tensor's principal value of largest size. A coupling is the size of eQVzz/h, for the isotope's tabulated quadrupole moment Q (Stone, IAEA, INDC(NDS)-0833, 2021).", "Spin–orbit coupling is left out, which can move the gradients at and beside Sn. In our tests it moved some heavy elements' by next to nothing, and Bi's in Bi₂Se₃ by over half.", "The remaining notes are on the crystal's structure and ground state.", "r²SCAN puts grey tin, the reference for Sn, about 0.1 eV per atom too far below white tin, the metal (against the real difference in Mehl et al., arXiv:2010.07168). So a metal's formation energy can be about 0.1 eV too high for each Sn atom, as our fit to measured intermetallics also finds, with a wide scatter. That changes its energy above the hull only where elemental Sn is a competing phase."], "caution": "Some of these results are doubtful; see the notes after them.", "values": {"sites": {"Ag": {"Vzz_1e21_V_per_m2": -3.48, "asymmetry": 0.0}, "Ga": {"Vzz_1e21_V_per_m2": 2.08, "asymmetry": 0.0, "Vzz_axis": "along c", "isotope": "69Ga", "quadrupole_coupling_size_MHz": 8.59, "highest_NQR_line_MHz": 4.3}, "Sn": {"Vzz_1e21_V_per_m2": -5.27, "asymmetry": 0.0}}}, "structure": {"origin_choice": 2, "cell": {"a": 4.041, "c": 7.642}, "sites": [["Ag", "2c", 0.25, 0.25, 0.2444], ["Ga", "2a", 0.75, 0.25, 0], ["Sn", "2c", 0.25, 0.25, 0.6199]], "relaxed_in": "r²SCAN", "starting_structure": "a calculated one from the Alexandria database"}, "ground_state": {"method": "r²SCAN", "program": "dft", "energy_above_hull_meV_per_atom": 135, "magnetic_order": "none"}, "notes_on_the_results": {"notes": ["By Löwdin's projections, Ga's p orbital along the axis of Vzz holds 0.70 electrons, and the two across it 0.69 each on average. These counts move charge from anions to cations, so they compare only between sites with like neighbours, and to about 0.03 electron. In our tests an imbalance of under 0.2 electron followed the gradient poorly.", "At Ag and Sn, a coarser mesh of k-points may change the gradient by up to a quarter, or by 0.04 × 10²¹ V/m² where it is small."]}, "run_times": {"this_property": ["r²SCAN single point with electric field gradients (6 atoms, 3,150 k-points): 12 s on 16 vCPUs (AMD EPYC).", "r²SCAN single point with electric field gradients (6 atoms, 1,452 k-points): 25 s on 4 vCPUs (Intel Xeon).", "r²SCAN single point (6 atoms, 720 k-points): 26 s on 4 vCPUs (Intel Xeon).", "Together these used 6.6 vCPU-minutes."]}}